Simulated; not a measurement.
{"series": "Capture at the levels of Mg_Zn–v_Ga in crystalline InGaZnO₄, with Ga and Zn ordered in rows", "what_changes": "the charge", "about": "These values are gathered from the members' own records, and the series may have further members that aren't given here. A pair of members is compared in the methods that have both. The methods disagree on it if two put it in opposite orders, each by more than any stated margin, and it's otherwise too close to tell if one is within that margin. Signs are counted likewise. A percentage is null where the mean size is within the margin. Agreement between methods doesn't show that they're right.", "quantities": [{"quantity": "the level above the valence band, in eV", "methods_and_checks": ["DFT, in supercells of 120 to 224 sites, with the screened hybrid HSE06, r²SCAN with 1/ε∞ of exact exchange (DD-r²SCAN), the middle-range hybrid HISS and plain r²SCAN. Each has its own band edges and its own curves, along the line between the two charges' minima. A small v is a vacancy. HSE06's levels passed their lab check, missing 55 measured ones, mostly in Si, Ge and GaN, by 0.13 eV on average (10% of the gap), while HISS's and r²SCAN's failed it. HSE06's differences within a host missed by 0.14 eV, nearly their own mean size, its only three in oxides were about 0.4 eV too shallow, and no gate oxide or silicon nitride was checked."], "members": [{"member": "(0/-1)", "note": "-1 is never the stable charge. Its own record has further notes.", "HSE06": 1.9, "DD-r²SCAN": 2.48, "HISS": 2.46, "r²SCAN": 0.85}, {"member": "(-2/-3)", "note": "-2 is never the stable charge. Its own record has further notes.", "HSE06": 1.66, "DD-r²SCAN": 2.34, "HISS": 2.24, "r²SCAN": 0.95}], "agreement": {"margin": 0.03, "all methods": {"on_each_member's_sign": {"disagree": 0}, "on_each_pair's_order": {"agree": 0}}, "DD-r²SCAN against HSE06": {"on_each_member's_sign": {"disagree": 0}, "on_each_pair's_order": {"disagree": 0}, "mean_difference": 0.63, "mean_absolute_difference_as_percent_of_the_mean_size": 35.4, "mean_absolute_difference_in_changes_between_members_as_percent_of_their_mean_size": 41.7}, "HISS against HSE06": {"on_each_member's_sign": {"disagree": 0}, "on_each_pair's_order": {"disagree": 0}, "mean_difference": 0.57, "mean_absolute_difference_as_percent_of_the_mean_size": 32.0, "mean_absolute_difference_in_changes_between_members_as_percent_of_their_mean_size": 8.3}, "r²SCAN against HSE06": {"on_each_member's_sign": {"disagree": 0}, "on_each_pair's_order": {"agree": 0}, "mean_difference": -0.88, "mean_absolute_difference_as_percent_of_the_mean_size": 49.4, "mean_absolute_difference_in_changes_between_members_as_percent_of_their_mean_size": 141.7}}}, {"quantity": "the mean of the two charges' relaxation energies, in eV", "methods_and_checks": ["DFT, in supercells of 120 to 224 sites, with the screened hybrid HSE06, r²SCAN with 1/ε∞ of exact exchange (DD-r²SCAN), the middle-range hybrid HISS and plain r²SCAN. Each has its own band edges and its own curves, along the line between the two charges' minima. A small v is a vacancy. These missed their lab check: 20 in HSE06, mostly in GaN, were too large by 0.17 eV on average (53% of their mean), as an offset and not a factor, though changes within a host were good to 28%."], "members": [{"member": "(0/-1)", "note": "-1 is never the stable charge. Its own record has further notes.", "HSE06": 1.46, "DD-r²SCAN": 1.56, "HISS": 1.63, "r²SCAN": 1.06}, {"member": "(-2/-3)", "note": "-2 is never the stable charge. Its own record has further notes.", "HSE06": 1.06, "DD-r²SCAN": 1.28, "HISS": 1.39, "r²SCAN": 0.43}], "agreement": {"margin": 0.03, "all methods": {"on_each_member's_sign": {"disagree": 0}, "on_each_pair's_order": {"disagree": 0}}, "DD-r²SCAN against HSE06": {"on_each_member's_sign": {"disagree": 0}, "on_each_pair's_order": {"disagree": 0}, "mean_difference": 0.16, "mean_absolute_difference_as_percent_of_the_mean_size": 12.7, "mean_absolute_difference_in_changes_between_members_as_percent_of_their_mean_size": 30.0}, "HISS against HSE06": {"on_each_member's_sign": {"disagree": 0}, "on_each_pair's_order": {"disagree": 0}, "mean_absolute_difference_as_percent_of_the_mean_size": 19.8, "mean_absolute_difference_in_changes_between_members_as_percent_of_their_mean_size": 40.0}, "r²SCAN against HSE06": {"on_each_member's_sign": {"disagree": 0}, "on_each_pair's_order": {"disagree": 0}, "mean_difference": -0.515, "mean_absolute_difference_as_percent_of_the_mean_size": 40.9, "mean_absolute_difference_in_changes_between_members_as_percent_of_their_mean_size": 57.5}}}, {"quantity": "the classical barrier to capturing an electron, in eV, where the level is in the gap and the curves give one under 2.5", "methods_and_checks": ["DFT, in supercells of 120 to 224 sites, with the screened hybrid HSE06, r²SCAN with 1/ε∞ of exact exchange (DD-r²SCAN), the middle-range hybrid HISS and plain r²SCAN. Each has its own band edges and its own curves, along the line between the two charges' minima. A small v is a vacancy. These missed their lab check: half of 16 in HSE06 were 0.12 to 2.3 eV where the measured activation energy is under 0.09, so a high one doesn't show that the real capture is slow."], "members": [{"member": "(0/-1)", "note": "-1 is never the stable charge. Its own record has further notes.", "HSE06": 0.03, "DD-r²SCAN": 0.0, "HISS": 0.0, "r²SCAN": 0.03}, {"member": "(-2/-3)", "note": "-2 is never the stable charge. Its own record has further notes.", "HSE06": 0.0, "DD-r²SCAN": 0.02, "HISS": 0.02, "r²SCAN": 0.08}], "agreement": {"margin": 0.03, "all methods": {"on_each_member's_sign": {"agree": 0, "disagree": 0}, "on_each_pair's_order": {"agree": 0, "disagree": 0}}, "DD-r²SCAN against HSE06": {"on_each_member's_sign": {"agree": 0, "disagree": 0}, "on_each_pair's_order": {"agree": 0, "disagree": 0}, "mean_difference": -0.005, "mean_absolute_difference_as_percent_of_the_mean_size": null, "mean_absolute_difference_in_changes_between_members_as_percent_of_their_mean_size": null}, "HISS against HSE06": {"on_each_member's_sign": {"agree": 0, "disagree": 0}, "on_each_pair's_order": {"agree": 0, "disagree": 0}, "mean_difference": -0.005, "mean_absolute_difference_as_percent_of_the_mean_size": null, "mean_absolute_difference_in_changes_between_members_as_percent_of_their_mean_size": null}, "r²SCAN against HSE06": {"on_each_member's_sign": {"agree": 0, "disagree": 0}, "on_each_pair's_order": {"agree": 0, "disagree": 0}, "mean_difference": 0.04, "mean_absolute_difference_as_percent_of_the_mean_size": null, "mean_absolute_difference_in_changes_between_members_as_percent_of_their_mean_size": null}}}, {"quantity": "the classical barrier to capturing a hole, in eV, where the level is in the gap and the curves give one under 2.5", "methods_and_checks": ["DFT, in supercells of 120 to 224 sites, with the screened hybrid HSE06, r²SCAN with 1/ε∞ of exact exchange (DD-r²SCAN), the middle-range hybrid HISS and plain r²SCAN. Each has its own band edges and its own curves, along the line between the two charges' minima. A small v is a vacancy. These missed their lab check: half of 16 in HSE06 were 0.12 to 2.3 eV where the measured activation energy is under 0.09, so a high one doesn't show that the real capture is slow."], "members": [{"member": "(0/-1)", "note": "-1 is never the stable charge. Its own record has further notes. HSE06's, DD-r²SCAN's, HISS's and r²SCAN's rest on an extended curve.", "HSE06": 0.04, "r²SCAN": 0.0}, {"member": "(-2/-3)", "note": "-2 is never the stable charge. Its own record has further notes. HSE06's, DD-r²SCAN's, HISS's and r²SCAN's rest on an extended curve."}]}]}